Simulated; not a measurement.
{"formula": "CaSc2TiO6", "space_group": "R3", "property": "surface energy and band edges", "of": {"face": "(0 1 -1 2)", "terminations": ["2 O, with Ca at 0.26 Å beneath it as cut", "O, with O at 0.38 Å and 2 Sc at 0.55 Å beneath it as cut"]}, "method": {"name": "r²SCAN on a slab", "program": "dft"}, "notes": ["The cut breaks 6.6 Sc–O (2.02 to 2.11 Å), 3.3 Ca–O (2.24 Å) and 3.3 Ti–O (1.93 Å) bonds per nm², for the two new faces together.", "The slab's two sides differ, so its energy and stress are their means, and any pair of numbers is in the order of the terminations.", "The slab is bare and stoichiometric. A learned potential (PET-OMat) chose its cut.", "The remaining notes are on the crystal's structure and ground state.", "In a wide-gap oxide of Ti, V, Nb, Ta, Mo or W, the gap in r²SCAN is typically 0 to 15% below the measured edge of absorption, by our tests."], "caution": "Some of these results are doubtful; see the notes after them.", "values": {"mean_surface_energy_J_per_m2": null, "ionisation_energy_eV": null, "electron_affinity_eV": null}, "structure": {"cell": {"a": 5.356, "c": 14.302}, "sites": [["Ca", "3a", 0, 0, 0], ["Sc", "3a", 0, 0, 0.2195], ["Sc", "3a", 0, 0, 0.7236], ["Ti", "3a", 0, 0, 0.5177], ["O", "9b", 0.0182, 0.3345, 0.1246], ["O", "9b", 0.0786, 0.7088, 0.2828]], "relaxed_in": "r²SCAN", "starting_structure": "a calculated one from the Alexandria database", "slab": {"atoms": 50, "thickness_A": 19.5, "surface_cell": {"a": 5.36, "b": 5.68, "gamma": 90.0}}}, "ground_state": {"method": "r²SCAN", "program": "dft", "energy_above_hull_meV_per_atom": 74, "magnetic_order": "none"}, "notes_on_the_results": {"notes": ["As cut, the slab has an electric field inside, from a polar cut or from charge that passes between its sides, and it wasn't relaxed. Another termination of this face needn't have one. Such a field tilts a slab's levels, and makes its energy depend on its thickness. So its figures are unreliable, and none is given as a value."], "on_the_method": {"known_error": "None applies, since it gives no value."}}, "run_times": {"this_property": ["The learned potential PET-OMat, first guess at the structure, which DFT may not use (10 atoms): 16 s on 4 vCPUs (AMD EPYC).", "The learned potential PET-OMat, screening and relaxations of candidate slabs, 6 runs (at most 128 atoms): from 1.9 min (1 face) to 7.3 min (14 faces) on 16 vCPUs (AMD EPYC), summing to 20 min.", "r²SCAN single point, 19 runs: from 17 s (60 atoms, 12 k-points, cell with vacuum) to 4.9 min (80 atoms, 66 k-points, cell with vacuum) on 16 vCPUs, summing to 31 min.", "r²SCAN single point, 6 runs (10 atoms): from 13 s (108 k-points) to 29 s (112 k-points) on 4 vCPUs (Intel Xeon), summing to 1.9 min.", "r²SCAN relaxation in a fixed cell, 2 runs (9 k-points, cell with vacuum): 38 s (40 atoms, 6 steps) and 52 s (60 atoms, 7 steps) on 16 vCPUs (Intel Xeon).", "r²SCAN single point with band energies (60 atoms, 12 k-points, bands at 29 k-points, cell with vacuum): 2.3 min on 16 vCPUs (Intel Xeon).", "r²SCAN single point with band energies, 2 runs (10 atoms, bands at 1 k-point): 8 s (4×4×4 k-mesh) and 12 s (50 k-points) on 4 vCPUs (Intel Xeon).", "HSE06 single point with band energies (10 atoms, 50 k-points, bands at 3 k-points): 22 s on 16 vCPUs (Intel Xeon).", "HSE06 single point (40 atoms, 6 k-points, cell with vacuum): 71 s on 16 vCPUs (Intel Xeon).", "Together these used 15 vCPU-hours.", "These runs were for 7 cuts of its faces together."]}}